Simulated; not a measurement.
{"formula": "C8H6Br2O4", "space_group": "P2_1/c", "property": "band gap under pressure", "method": {"name": "r²SCAN+rVV10, from cells of slightly less and more volume with the shape and atoms relaxed, at 0 K", "program": "dft", "known_error": "In our tests of r²SCAN on nine mostly stiff crystals without moments, the gap's dE/d ln V was on average 1.0 eV from the measured one and its dE/dP 7 meV per GPa, though a soft crystal's error per GPa can be many times that."}, "notes": ["Its molecules, chains or layers are only weakly bound to one another, so the modulus, and any slope per GPa, is rough."], "caution": "The crystal's structure or ground state is in some doubt; see the notes after the results.", "values": {"gap_slope_with_pressure_meV_per_GPa": -90.0, "gap_slope_with_log_volume_eV": 1.32, "least_direct_gap_slope_with_log_volume_eV": 1.23, "hydrostatic_bulk_modulus_GPa": 14.6}, "structure": {"cell": {"a": 9.421, "b": 5.263, "c": 10.56, "beta": 120.85}, "sites": [["C", "4e", 0.0088, 0.2121, 0.0921], ["C", "4e", 0.1492, 0.5649, 0.4998], ["C", "4e", 0.1524, 0.1268, 0.0879], ["C", "4e", 0.2995, 0.6985, 0.9055], ["H", "4e", 0.2111, 0.7466, 0.7915], ["H", "4e", 0.2795, 0.5064, 0.9308], ["H", "4e", 0.4257, 0.7226, 0.9295], ["O", "4e", 0.0112, 0.1022, 0.6629], ["O", "4e", 0.2869, 0.6207, 0.5024], ["Br", "4e", 0.3507, 0.1969, 0.7097]], "relaxed_in": "r²SCAN+rVV10", "starting_structure": "a measured one from the Crystallography Open Database"}, "ground_state": {"method": "r²SCAN+rVV10", "program": "dft", "energy_above_hull_meV_per_atom": 362, "band_gap_eV": 1.3, "magnetic_order": "none"}, "notes_on_the_results": {"notes": ["With 2% less and more volume (steps of 0.02 in ln V), and the shape and atoms relaxed, the pressure changes by +0.32 and −0.27 GPa, which is a bulk modulus of 14.6 GPa. Each 1% of volume changes a by 0.25%, b by 0.42% and c by 0.34%, and the angles too.", "The r²SCAN+rVV10 gap changes by −26 meV when squeezed and by +26 meV when stretched, so dE/d ln V is 1.32 eV and dE/dP is −90.0 meV per GPa.", "The least direct gap changes by −26 meV when squeezed and by +24 meV when stretched, so its dE/d ln V is 1.23 eV and its dE/dP is −84.2 meV per GPa.", "The remaining notes are on the crystal's structure and ground state.", "Its volume ends 6% smaller than in the measured structure from which it began. The calculation leaves out thermal and zero-point expansion.", "In our tests on crystals of molecules, so narrow a gap in r²SCAN+rVV10 was typically 25 to 40% narrower than HSE06's, which may itself be too narrow."]}, "run_times": {"this_property": ["r²SCAN+rVV10 relaxation in a fixed cell, 9 runs (40 atoms, 96 k-points): from 12 s (1 step) to 47 s (8 steps) on 16 vCPUs (Intel Xeon), summing to 5.3 min.", "r²SCAN+rVV10 single point with band energies, 3 runs (40 atoms, 24 k-points, bands at 37 k-points): 10 to 12 s each on 16 vCPUs (Intel Xeon), summing to 33 s.", "Together these used 93 vCPU-minutes."]}}